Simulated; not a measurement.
{"formula": "Y4RuCd", "space_group": "F-43m", "property": "Mössbauer parameters", "of": {"nucleus": "99Ru"}, "method": {"name": "r²SCAN", "program": "dft", "known_error": "In our tests its isomer shifts missed 11 measured ones by 0.06 mm/s on average, of a range of 1.9."}, "notes": ["The parameters are for atoms at rest. Velocities are for the γ ray of 89.4 keV. The coupling is eQVzz, for the excited level's tabulated quadrupole moment Q of +231 mb (Stone, IAEA, INDC(NDS)-0833, 2021).", "The isomer shift is against Ru metal, from the density at the nucleus by a straight line that is fitted to the measured shifts of 11 sites. Four of those are complex ions, which we calculated in salts of our own choice. We haven't compared this nucleus's calculated couplings with measured ones."], "structure": {"cell": {"a": 13.62}, "sites": [["Y", "16e", 0.0966, 0.0966, 0.0966], ["Y", "24f", 0.3109, 0, 0], ["Y", "24g", 0.5602, 0.25, 0.25], ["Ru", "16e", 0.8891, 0.8891, 0.8891], ["Cd", "16e", 0.3293, 0.3293, 0.3293]], "relaxed_in": "r²SCAN", "starting_structure": "a calculated one from the Materials Project"}, "values": {"sites": {"Ru": {"isomer_shift_mm_per_s": 0.25, "quadrupole_coupling_mm_per_s": 0.56, "Vzz_1e21_V_per_m2": 7.27, "asymmetry": 0, "Vzz_axis": "along ⟨111⟩"}}}, "ground_state": {"method": "r²SCAN", "program": "dft", "energy_above_hull_meV_per_atom": 1, "magnetic_order": "none"}, "notes_on_the_results": {"notes": ["By Löwdin's projections, Ru's d orbitals hold 7.67 electrons, and dxy + dx²−y² − (dxz + dyz)/2 − dz² is −0.02, with z along the axis of Vzz. These counts move charge from anions to cations, so they compare only between sites with like neighbours, and to about 0.03 electron. A positive imbalance makes Vzz more positive, but uneven p orbitals, which aren't counted, often outweigh it."]}, "run_times": {"this_property": ["r²SCAN single point with electric field gradients (24 atoms, 7×7×7 k-mesh): 25 s on 16 vCPUs (AMD EPYC).", "r²SCAN single point with electric field gradients (24 atoms, 5×5×5 k-mesh): 37 s on 4 vCPUs (AMD EPYC).", "r²SCAN single point (24 atoms, 5×5×5 k-mesh): 51 s on 4 vCPUs (AMD EPYC).", "Together these used 13 vCPU-minutes."]}}